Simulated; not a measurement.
{"formula": "FeCo2RhN", "space_group": "P4/mmm", "property": "band gap", "method": {"name": "HSE06, without phonons or spin–orbit coupling", "program": "dft", "known_error": "In our tests HSE06 left no gap in two magnets that are measured to have one of about 1 eV or more."}, "notes": ["The calculation keeps the crystal's symmetry, so it could miss a gap that needs orbitals or charges to order, or atoms to pair.", "Spin–orbit coupling, which is left out, can open a gap in a partly filled 4d or 5d shell.", "The remaining notes are on the crystal's structure and ground state.", "r²SCAN can give a metal moments that are too large, or that the real one lacks, and can choose the wrong order."], "caution": "Some of these results are doubtful; see the notes after them.", "structure": {"cell": {"a": 3.743, "c": 3.878}, "sites": [["Fe", "1a", 0, 0, 0], ["Co", "2e", 0, 0.5, 0.5], ["Rh", "1c", 0.5, 0.5, 0], ["N", "1b", 0, 0, 0.5]], "relaxed_in": "r²SCAN", "starting_structure": "a calculated one from the Alexandria database"}, "values": {"band_gap_eV": 0.0}, "ground_state": {"method": "r²SCAN", "program": "dft", "energy_above_hull_meV_per_atom": 56, "band_gap_eV": 0.0, "magnetic_order": "ferromagnetic"}, "notes_on_the_results": {"notes": ["Neither spin has a gap at the Fermi level in HSE06.", "HSE06's state is the lower of two that were found with the d or f orbitals filled differently, by 6 meV per atom.", "The remaining notes are on the crystal's structure and ground state.", "The ground state leaves out spin–orbit coupling, which is strong on Rh, and can change or remove the moments, and with them the order and any gap."]}, "run_times": {"this_property": ["HSE06 single point with band energies, 2 runs (5 atoms, 250 k-points, bands at 13 k-points, spin-polarised): 27 to 49 s each on 16 vCPUs (AMD EPYC).", "PBEsol+U single point (5 atoms, 54 k-points, spin-polarised): 4 s on 4 vCPUs (AMD EPYC).", "PBEsol+U search for the lowest filling of the orbitals (5 atoms, 54 k-points, spin-polarised, light settings): 2.8 min on 4 vCPUs (AMD EPYC).", "PBEsol+U single point (5 atoms, 54 k-points, spin-polarised): 7 s on 4 vCPUs (AMD EPYC).", "Together these used 32 vCPU-minutes."]}}